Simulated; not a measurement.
{"formula": "Ag2Cu3Cl8", "space_group": "C2/m", "property": "altermagnetism and spin splitting", "method": {"name": "r²SCAN+U (U = 3 eV on Cu)", "program": "dft", "known_error": "Its classing of a given order agreed with a second analysis for all 137 antiferromagnets in our tests, so it is as sure as the calculated order and structure."}, "notes": ["These values belong to the calculated collinear order, which may well not be the real one, and another order would have others.", "The remaining notes are on the crystal's structure and ground state.", "In our tests on five chlorides and bromides, the gap in r²SCAN with a U was up to 1.5 eV too narrow.", "r²SCAN+U can choose the wrong magnetic order, or give one to a crystal that really has none.", "Where Cu is beyond divalent, the gap and the moments can be false: r²SCAN with a U gave both to LaCuO₃, whose films are paramagnetic metals (Wang et al., arXiv:2504.07369, 2025)."], "structure": {"cell": {"a": 12.454, "b": 6.788, "c": 6.913, "beta": 94.12}, "sites": [["Ag", "4i", 0.2838, 0, 0.8929], ["Cu", "2a", 0, 0, 0], ["Cu", "4h", 0, 0.2468, 0.5], ["Cl", "4i", 0.1087, 0, 0.3946], ["Cl", "4i", 0.3873, 0, 0.58], ["Cl", "8j", 0.1096, 0.2368, 0.8803]], "relaxed_in": "r²SCAN+U (U = 3 eV on Cu)", "starting_structure": "a calculated one from the Alexandria database"}, "values": {"is_altermagnet": false, "largest_spin_moment_within_a_sphere_μB": 0.58}, "ground_state": {"method": "r²SCAN+U", "program": "dft", "energy_above_hull_meV_per_atom": 27, "magnetic_order": "antiferromagnetic"}, "notes_on_the_results": {"notes": ["In the calculated order, spins are parallel out to 3.35 Å, and opposed in all of the Cu2–Cu2 pairs at 3.44 Å and in all of the Cu1–Cu2 pairs at 3.84 Å. An element's sites are numbered as they come in the structure. The real crystal's pattern can be another.", "It isn't an altermagnet, since a translation takes one spin's atoms to the other's, which makes the two spins' bands the same at every k-point. None of the orders that were searched is one."]}}